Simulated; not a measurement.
{"formula": "Y3CBi", "space_group": "Pm-3m", "property": "relaxed structure and formation energy", "method": {"name": "r²SCAN", "program": "dft", "known_error": "On compounds other than oxides and halides in our tests, it missed measured formation enthalpies by 0.06 eV per atom and volumes by 1.6% on average. Its competing phases and elements may have used any of our builds. Put on one zero, their energies agreed within 0.13 meV per atom in nine of ten, but about one magnetic run in fifty ended in another state."}, "notes": ["A learned potential took the relaxation's first steps, and DFT finished it. No distortion of lower symmetry was looked for, except any that an order of spins or orbitals brings, so the crystal may be unstable against one.", "The values with spin–orbit coupling rest on a further run, with no atom moved. All the others leave it out. In our tests on four compounds of Pb, formation energies lay 0.12 eV per atom below measured enthalpies on average without the coupling, and 0.03 below with it.", "The hull is built from a list of measured and predicted phases of these elements, in the same method. Most of those were relaxed by a learned potential and then loosely by DFT, which in a few left the potential's cell as it was.", "In our tests the cohesive energies of 22 transition metals missed by 0.4 eV per atom on average, and a compound carries its elements' errors in proportion.", "Without spin–orbit coupling, which lowers free atoms of Tl, Pb, Bi and Po, the cohesive energy is too high.", "The states at the Fermi level are averaged over about 0.1 eV.", "The formation energy is relative to hcp Y (ferromagnetic in r²SCAN, unlike the real metal; the moments lower that metal by about 40 meV per Y atom), graphite and rhombohedral Bi."], "values": {"formation_energy_eV_per_atom": -0.684, "energy_above_hull_meV_per_atom": 22, "cohesive_energy_eV_per_atom": 5.14, "band_gap_eV": 0.0, "states_at_fermi_level_per_eV_per_atom": 0.58, "unenhanced_sommerfeld_coefficient_mJ_per_K2_per_mol_of_atoms": 1.38, "density_g_per_cm3": 6.82, "volume_Å3_per_atom": 23.76, "magnetic_order": "none", "formation_energy_with_spin_orbit_eV_per_atom": -0.661, "band_gap_with_spin_orbit_eV": 0.0, "states_at_fermi_level_with_spin_orbit_per_eV_per_atom": 0.59, "dimensions_of_bonding": 3, "is_polar": false, "nearest_neighbours_Å": {"Y–C": 2.46, "Y–Bi": 3.48}, "neighbours": {"Y": "2 C at 2.46 Å (180° apart), 8 Y at 3.48 Å and 4 Bi at 3.48 Å", "C": "6 Y at 2.46 Å [CY₆ octahedron]", "Bi": "12 Y at 3.48 Å [cuboctahedron]"}, "lowest_mixture_of_other_formulas": [{"formula": "Y2C", "space_group": "R-3m", "share_of_atoms": 0.6, "formation_energy_eV_per_atom": -0.418, "structure_is_from": "the Materials Project"}, {"formula": "YBi", "space_group": "Fm-3m", "share_of_atoms": 0.4, "formation_energy_eV_per_atom": -1.128, "structure_is_from": "the Materials Project"}], "energy_above_that_mixture_meV_per_atom": 18}, "structure": {"cell": {"a": 4.916}, "sites": [["Y", "3c", 0, 0.5, 0.5], ["C", "1b", 0.5, 0.5, 0.5], ["Bi", "1a", 0, 0, 0]], "relaxed_in": "r²SCAN", "before_relaxation": {"source": "a calculated one from the Open Quantum Materials Database", "space_group": "Pm-3m", "cell": {"a": 4.929}, "sites": [["Y", "3c", 0, 0.5, 0.5], ["C", "1b", 0.5, 0.5, 0.5], ["Bi", "1a", 0, 0, 0]]}}, "notes_on_the_results": {"notes": ["The crystal lies 22 meV per atom above another structure of this formula, one from OQMD in space group Cmmm. That structure has a formation energy of −0.706 eV per atom and 24.3 Å³ per atom, and is listed with 10 atoms in its primitive cell. On its own mesh of k-points, that structure's gap is zero in r²SCAN.", "No lower state came from starting with parallel or opposed spins."]}, "run_times": {"relaxation_and_ground_state": ["The learned potential PET-MAD, first guess at the structure, which DFT may not use (5 atoms): 12 s on 4 vCPUs (AMD EPYC).", "r²SCAN single point, 10 runs: from 3 s (5 atoms, 256 k-points, light settings) to 20 s (10 atoms, 128 k-points, spin-polarised, light settings) on 4 vCPUs, summing to 98 s.", "r²SCAN relaxation (5 atoms, 500 k-points, 4 steps): 10 s on 4 vCPUs (Intel Xeon).", "r²SCAN single point with band energies (5 atoms, 500 k-points, bands at 85 k-points): 8 s on 4 vCPUs (AMD EPYC).", "r²SCAN single point with density of states (5 atoms, 256 k-points, 2,048-point k-mesh for the density of states): 11 s on 4 vCPUs (Intel Xeon).", "r²SCAN+SOC single point with density of states (5 atoms, 256 k-points, 2,048-point k-mesh for the density of states): 6 s on 16 vCPUs (AMD EPYC).", "Together these used 11 vCPU-minutes."]}}